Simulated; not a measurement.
{"formula": "CaCu2O2", "space_group": "I4_1/amd", "property": "band gap", "method": {"name": "HSE06, without phonons or spin–orbit coupling, but for the values that name the coupling", "program": "dft", "known_error": "In our tests on 80 compounds of Cu or Ag, HSE06 missed the measured gap by 0.35 eV on average, and was usually too narrow."}, "notes": ["The remaining notes are on the crystal's structure and ground state.", "r²SCAN binds monovalent Cu in oxides too weakly against divalent Cu and the metal, by about 0.1 eV for each Cu atom in our test against measurement. So it makes Cu₂O unstable against CuO and Cu, though the real one is stable."], "values": {"band_gap_eV": 2.75, "gap_type": "direct", "valence_top_at": "Γ", "conduction_bottom_at": "Γ", "least_direct_gap_eV": 2.75, "band_gap_with_spin_orbit_eV": 2.73}, "structure": {"origin_choice": 2, "cell": {"a": 5.247, "c": 9.484}, "sites": [["Ca", "4a", 0, 0.75, 0.125], ["Cu", "8d", 0, 0, 0.5], ["O", "8e", 0, 0.25, 0.1141]], "relaxed_in": "r²SCAN", "starting_structure": "a calculated one from the Materials Project"}, "ground_state": {"method": "r²SCAN", "program": "dft", "energy_above_hull_meV_per_atom": 71, "band_gap_eV": 1.7, "magnetic_order": "none"}, "notes_on_the_results": {"notes": ["The gap with spin–orbit coupling is HSE06's, less the 0.02 eV that the coupling takes from the gap in r²SCAN on this structure."]}, "run_times": {"this_property": ["HSE06 single point with band energies (10 atoms, 75 k-points, bands at 4 k-points): 15 s on 16 vCPUs (AMD EPYC).", "r²SCAN+SOC single point with band energies (10 atoms, 75 k-points, with a search for the band edges over many further k-points): 13 s on 16 vCPUs (AMD EPYC).", "Together these used 7.5 vCPU-minutes.", "Of these, the runs added for a study of the band edges with spin–orbit coupling (methods run: r²SCAN+SOC) used 3.5 vCPU-minutes.", "A calculation may also rest on runs that weren't added for it."]}}